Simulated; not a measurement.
{"formula": "ZrTi3N4", "space_group": "Cmmm", "property": "relaxed structure and formation energy", "method": {"name": "r²SCAN", "program": "dft", "known_error": "On compounds other than oxides and halides in our tests, it missed measured formation enthalpies by 0.06 eV per atom and volumes by 1.6% on average. Its competing phases and elements may have used any of our builds. Put on one zero, their energies agreed within 0.13 meV per atom in nine of ten, but about one magnetic run in fifty ended in another state."}, "notes": ["A learned potential took the relaxation's first steps, and DFT finished it. No distortion of lower symmetry was looked for, except any that an order of spins or orbitals brings, so the crystal may be unstable against one.", "The hull is built from a list of measured and predicted phases of these elements, in the same method. Most of those were relaxed by a learned potential and then loosely by DFT, which in a few left the potential's cell as it was.", "In our tests the cohesive energies of 22 transition metals missed by 0.4 eV per atom on average, and a compound carries its elements' errors in proportion.", "The states at the Fermi level are averaged over about 0.1 eV.", "A label such as Ti1 counts that element's sites, in the structure's order.", "The formation energy is relative to ω-Zr (lower in r²SCAN than its usual form), ω-Ti (lower in r²SCAN than its usual form) and N₂ molecules.", "Our list of phases has no other structure of this formula, so none was compared."], "structure": {"cell": {"a": 6.127, "b": 8.66, "c": 3.066}, "sites": [["Zr", "2a", 0, 0, 0], ["Ti", "2b", 0.5, 0, 0], ["Ti", "4f", 0.25, 0.25, 0.5], ["N", "4h", 0.2618, 0, 0.5], ["N", "4i", 0, 0.2559, 0]], "relaxed_in": "r²SCAN", "before_relaxation": {"source": "a calculated one from the Alexandria database", "space_group": "Cmmm", "cell": {"a": 6.164, "b": 8.704, "c": 3.081}, "sites": [["Zr", "2a", 0, 0, 0], ["Ti", "2b", 0.5, 0, 0], ["Ti", "4f", 0.25, 0.25, 0.5], ["N", "4h", 0.2633, 0, 0.5], ["N", "4i", 0, 0.2566, 0]]}}, "values": {"formation_energy_eV_per_atom": -1.893, "energy_above_hull_meV_per_atom": 53, "cohesive_energy_eV_per_atom": 6.75, "band_gap_eV": 0.0, "states_at_fermi_level_per_eV_per_atom": 0.42, "unenhanced_sommerfeld_coefficient_mJ_per_K2_per_mol_of_atoms": 0.98, "density_g_per_cm3": 5.94, "volume_Å3_per_atom": 10.17, "magnetic_order": "none", "dimensions_of_bonding": 3, "is_polar": false, "nearest_neighbours_Å": {"Ti–N": 2.11, "Zr–N": 2.22}, "neighbours": {"Zr": "6 N at 2.22 Å, 10 Ti at 3.06 Å and 2 Zr at 3.07 Å [ZrN₆ octahedron]", "Ti1": "6 N (2 at 2.11 and 4 at 2.12 Å), 10 Ti (8 at 3.06 and 2 at 3.07 Å) and 2 Zr at 3.06 Å [TiN₆ octahedron]", "Ti2": "6 N at 2.17 Å, 4 Zr at 3.06 Å and 8 Ti (6 at 3.06 and 2 at 3.07 Å) [TiN₆ octahedron]", "N1": "4 Ti (2 at 2.12 and 2 at 2.17 Å) and 2 Zr at 2.22 Å", "N2": "5 Ti (1 at 2.11 and 4 at 2.17 Å) and 1 Zr at 2.22 Å"}, "lowest_mixture_of_other_formulas": [{"formula": "TiN", "space_group": "Fm-3m", "share_of_atoms": 0.75, "formation_energy_eV_per_atom": -1.943, "structure_is_from": "the Materials Project"}, {"formula": "ZrN", "space_group": "P6_3/mmc", "share_of_atoms": 0.25, "formation_energy_eV_per_atom": -1.953, "structure_is_from": "our own calculations"}], "energy_above_that_mixture_meV_per_atom": 53}, "notes_on_the_results": {"notes": ["Through its 6 N, Zr shares edges with 2 Zr and 10 Ti, and corners with 6 Ti. Through its 6 N, Ti1 shares edges with 2 Zr and 10 Ti, and corners with 6 Zr. Through its 6 N, Ti2 shares edges with 4 Zr and 8 Ti, and corners with 6 Ti (Ti–N–Ti 176 to 177°).", "The ZrN in the mixture lies 16 meV per atom below a measured form, which is in space group Fm-3m (COD 1538058).", "No lower state came from starting with parallel or opposed spins."]}, "run_times": {"relaxation_and_ground_state": ["The learned potential PET-MAD, first guess at the structure, which DFT may not use (8 atoms): 10 s on 4 vCPUs (Intel Xeon).", "r²SCAN single point, 11 runs: from 5 s (8 atoms, 120 k-points, spin-polarised) to 29 s (16 atoms, 192 k-points, spin-polarised, light settings) on 4 vCPUs, summing to 2.6 min.", "r²SCAN relaxation (8 atoms, 432 k-points, 5 steps): 20 s on 4 vCPUs (Intel Xeon Platinum 8488C).", "r²SCAN single point with band energies (8 atoms, 600 k-points, bands at 454 k-points): 22 s on 4 vCPUs (Intel Xeon 6975P-C).", "Together these used 14 vCPU-minutes."]}}